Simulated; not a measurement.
{"formula": "Na2LiY3Se6", "space_group": "C2/m", "property": "Bader charges", "method": {"name": "r²SCAN+rVV10, with Bader's analysis of the density", "program": "our DFT code", "known_error": "In our tests on over 100 crystals, our DFT code's and VASP's mean charges of an element differed by 0.01 e in the median, and by about 0.3 e at most, in perchlorates, where our DFT code's match a calculation with all the electrons."}, "notes": ["A Bader charge is not an oxidation state: in a salt it's usually smaller, and in an alloy it also counts how the atoms share the space.", "Our own script averages the atoms' charges, and gives any maximum of the density on a bond between two like atoms of a non-metal or metalloid to those atoms.", "The remaining notes are on the crystal's structure and ground state.", "The gap in r²SCAN+rVV10 is typically 20 to 30% too narrow, by our tests."], "values": {"mean_charges_e": {"Na": 0.86, "Li": 0.92, "Y": 1.97, "Se": -1.42}, "mean_basin_volumes_Å3": {"Na": 9.2, "Li": 4.3, "Y": 15.0, "Se": 37.6}}, "structure": {"cell": {"a": 7.092, "b": 12.287, "c": 7.132, "beta": 109.36}, "sites": [["Na", "4g", 0, 0.3337, 0], ["Li", "2a", 0, 0, 0], ["Y", "2d", 0, 0.5, 0.5], ["Y", "4h", 0, 0.1672, 0.5], ["Se", "4i", 0.2419, 0, 0.7395], ["Se", "8j", 0.2487, 0.3355, 0.7394]], "relaxed_in": "r²SCAN+rVV10", "starting_structure": "a calculated one from the Alexandria database"}, "ground_state": {"method": "r²SCAN+rVV10", "program": "our DFT code", "energy_above_hull_meV_per_atom": 7, "magnetic_order": "none"}, "run_times": {"this_property": ["Our DFT code, r²SCAN+rVV10 single point with Bader charges (12 atoms, 135 k-points): 12 s on 16 vCPUs (Intel Xeon)."]}}